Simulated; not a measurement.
{"formula": "K3Pt2S4", "space_group": "Cmcm", "property": "relaxed structure and formation energy", "method": {"name": "r²SCAN+rVV10", "program": "dft", "known_error": "On compounds with a large volume per atom in our tests, it missed measured formation enthalpies by 0.06 eV per atom and volumes by 1.7% on average. Its competing phases and elements may have used any of our builds. Put on one zero, their energies agreed within 0.13 meV per atom in nine of ten, but about one magnetic run in fifty ended in another state."}, "notes": ["A learned potential took the relaxation's first steps, and DFT finished it. No distortion of lower symmetry was looked for, except any that an order of spins or orbitals brings, so the crystal may be unstable against one.", "The values with spin–orbit coupling rest on a further run, with no atom moved and the spins started along c. All the others leave it out.", "The hull is built from a list of measured and predicted phases of these elements, in the same method. Most of those were relaxed by a learned potential and then loosely by DFT, which in a few left the potential's cell as it was.", "In our tests the cohesive energies of 22 transition metals missed by 0.4 eV per atom on average, and a compound carries its elements' errors in proportion.", "The states at the Fermi level are averaged over about 0.1 eV.", "A label such as K1 counts that element's sites, in the structure's order.", "The formation energy is relative to bcc K, fcc Pt and orthorhombic S₈.", "Our list of phases has no other structure of this formula, so none was compared."], "caution": "Some of these results are doubtful; see the notes after them.", "structure": {"cell": {"a": 7.125, "b": 9.925, "c": 13.368}, "sites": [["K", "4c", 0, 0.2451, 0.25], ["K", "8f", 0, 0.3377, 0.5625], ["Pt", "4a", 0, 0, 0], ["Pt", "4c", 0, 0.9156, 0.25], ["S", "16h", 0.216, 0.0697, 0.6201]], "relaxed_in": "r²SCAN+rVV10", "before_relaxation": {"source": "a calculated one from the Open Quantum Materials Database", "space_group": "Cmcm", "cell": {"a": 7.211, "b": 10.13, "c": 13.567}, "sites": [["K", "4c", 0, 0.2495, 0.25], ["K", "8f", 0, 0.3378, 0.5659], ["Pt", "4a", 0, 0, 0], ["Pt", "4c", 0, 0.9185, 0.25], ["S", "16h", 0.213, 0.0693, 0.62]]}}, "values": {"formation_energy_eV_per_atom": -0.962, "energy_above_hull_meV_per_atom": 48, "cohesive_energy_eV_per_atom": 4.0, "band_gap_eV": 0.0, "states_at_fermi_level_per_eV_per_atom": 0.41, "unenhanced_sommerfeld_coefficient_mJ_per_K2_per_mol_of_atoms": 0.96, "density_g_per_cm3": 4.47, "volume_Å3_per_atom": 26.26, "magnetic_order": "ferromagnetic", "kind_of_order_is_decided_in_this_method": false, "net_moment_μB_per_formula_unit": 0.99, "formation_energy_with_spin_orbit_eV_per_atom": -0.956, "band_gap_with_spin_orbit_eV": 0.0, "states_at_fermi_level_with_spin_orbit_per_eV_per_atom": 0.42, "dimensions_of_bonding": 3, "is_polar": false, "nearest_neighbours_Å": {"Pt–S": 2.32, "K–S": 3.16}, "neighbours": {"K1": "8 S (4 at 3.24 and 4 at 3.89 Å) and 1 Pt at 3.27 Å", "K2": "6 S (2 at 3.16, 2 at 3.17 and 2 at 3.30 Å)", "Pt1": "4 S at 2.33 Å [PtS₄ square, angles 83 to 97°]", "Pt2": "4 S at 2.32 Å [PtS₄ square, angles 83 to 97°]", "S": "2 Pt at 2.32 and 2.33 Å (96° apart) and 5 K (4 at 3.16 to 3.30 and 1 at 3.89 Å)"}, "shortest_distances_of_other_pairs_Å": {"Pt–Pt": 3.45, "K–K": 3.63}, "lowest_mixture_of_other_formulas": [{"formula": "K2PtS2", "space_group": "Immm", "share_of_atoms": 0.635, "formation_energy_eV_per_atom": -1.117, "structure_is_from": "the Materials Project"}, {"formula": "KPt2S3", "space_group": "R-3m", "share_of_atoms": 0.286, "formation_energy_eV_per_atom": -0.782, "structure_is_from": "the Materials Project"}, {"formula": "K2S3", "space_group": "Cmc2_1", "share_of_atoms": 0.079, "formation_energy_eV_per_atom": -0.972, "structure_is_from": "the Materials Project"}], "energy_above_that_mixture_meV_per_atom": 48}, "notes_on_the_results": {"notes": ["Through its 4 S, each Pt shares edges with 2 Pt. That count leaves out K.", "The magnetic order is undecided, since the lowest states are too close to rank with confidence. DFT often gives a metal weak moments that the real one lacks, so this one's may not be real."]}, "run_times": {"relaxation_and_ground_state": ["The learned potential PET-MAD, first guess at the structure, which DFT may not use (18 atoms): 11 s on 4 vCPUs (Intel Xeon).", "r²SCAN+rVV10 single point (18 atoms, 24 k-points, spin-polarised): 41 s on 4 vCPUs (Intel Xeon).", "r²SCAN+rVV10 single point, 15 runs: from 7 s (18 atoms, 72 k-points, light settings) to 61 s (36 atoms, 54 k-points, spin-polarised, light settings) on 16 vCPUs, summing to 7.3 min.", "r²SCAN+rVV10 relaxation (18 atoms, 108 k-points, spin-polarised, 6 steps): 28 s on 16 vCPUs (Intel Xeon).", "r²SCAN+rVV10 single point with band energies, 2 runs (18 atoms, 192 k-points, spin-polarised): 26 s (bands at 20 k-points) and 46 s (bands at 104 k-points) on 16 vCPUs (Intel Xeon).", "r²SCAN+rVV10 single point with density of states (18 atoms, 63 k-points, 504-point k-mesh for the density of states, spin-polarised): 21 s on 16 vCPUs (AMD EPYC).", "r²SCAN+rVV10+SOC single point with density of states (18 atoms, 63 k-points, 504-point k-mesh for the density of states): 8.7 min on 16 vCPUs (Intel Xeon).", "Together these used 4.8 vCPU-hours."]}}